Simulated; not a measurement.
{"formula": "PbFe(TeO3)2", "space_group": "C2/c", "property": "Bader charges", "method": {"name": "r²SCAN+U+rVV10 (U = 2.5 eV on Fe), with Bader's analysis of the density", "program": "our DFT code", "known_error": "In our tests on over 100 crystals, our DFT code's and VASP's mean charges of an element differed by 0.01 e in the median, and by about 0.3 e at most, in perchlorates, where our DFT code's match a calculation with all the electrons."}, "notes": ["A Bader charge is not an oxidation state: in a salt it's usually smaller, and in an alloy it also counts how the atoms share the space.", "Our own script averages the atoms' charges, and gives any maximum of the density on a bond between two like atoms of a non-metal or metalloid to those atoms.", "The values leave out spin–orbit coupling.", "The remaining notes are on the crystal's structure and ground state.", "In our tests on oxides, the gap in r²SCAN with a U missed measured ones by 0.5 eV on average, and was about as often too wide as too narrow.", "r²SCAN+U+rVV10 can choose the wrong magnetic order, or give one to a crystal that really has none."], "caution": "The crystal's structure or ground state is in some doubt; see the notes after the results.", "values": {"mean_charges_e": {"Pb": 1.51, "Fe": 1.44, "Te": 2.29, "O": -1.26}, "mean_basin_volumes_Å3": {"Pb": 21.3, "Fe": 14.4, "Te": 21.4, "O": 15.2}}, "structure": {"cell": {"a": 9.29, "b": 12.361, "c": 5.969, "beta": 97.62}, "sites": [["Pb", "4e", 0, 0.1228, 0.25], ["Fe", "4e", 0, 0.736, 0.25], ["Te", "8f", 0.205, 0.4009, 0.2294], ["O", "8f", 0.1016, 0.2911, 0.0518], ["O", "8f", 0.1553, 0.1879, 0.61], ["O", "8f", 0.1768, 0.0423, -0.0271]], "relaxed_in": "r²SCAN+U+rVV10 (U = 2.5 eV on Fe)", "starting_structure": "a calculated one from the Alexandria database"}, "ground_state": {"method": "r²SCAN+U+rVV10", "program": "our DFT code", "energy_above_hull_meV_per_atom": 107, "magnetic_order": "ferromagnetic", "kind_of_order_is_decided_in_this_method": false}, "notes_on_the_results": {"notes": ["The remaining notes are on the crystal's structure and ground state.", "The crystal's strongest bonds, judged by their lengths, formed layers before its relaxation, and now form a three-dimensional network.", "The magnetic order is undecided, since the lowest states are too close to rank with confidence.", "The gap depends on the order: in r²SCAN+U+rVV10 and on the same k-points, another state, with opposed spins and no net moment, has a gap that is 0.05 eV wider."]}, "run_times": {"this_property": ["Our DFT code, r²SCAN+U+rVV10 single point with Bader charges (20 atoms, 120 k-points, spin-polarised): 94 s on 16 vCPUs (Intel Xeon)."]}}